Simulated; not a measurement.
{"formula": "TlCaIO6", "space_group": "P-31c", "property": "electric field gradients and quadrupole couplings", "method": {"name": "r²SCAN", "program": "dft", "known_error": "In our tests on 74 crystals, 83 quadrupole couplings of various elements lay typically 10% from the measured ones, and within 25% four times in five, though small ones can be far off."}, "notes": ["The gradients are for atoms at rest. Vzz is the tensor's principal value of largest size. A coupling is the size of eQVzz/h, for the isotope's tabulated quadrupole moment Q (Stone, IAEA, INDC(NDS)-0833, 2021).", "Spin–orbit coupling is left out, which can move the gradients at and beside Tl and I. In our tests it moved some heavy elements' by next to nothing, and Bi's in Bi₂Se₃ by over half.", "We haven't compared a gradient at Tl with measurement, so the known error doesn't cover it.", "The remaining notes are on the crystal's structure and ground state.", "The gap in r²SCAN is typically 20 to 30% too narrow, by our tests."], "structure": {"cell": {"a": 5.497, "c": 9.611}, "sites": [["Tl", "2c", "1/3", "2/3", 0.25], ["Ca", "2b", 0, 0, 0], ["I", "2d", "2/3", "1/3", 0.25], ["O", "12i", 0.0502, 0.3866, 0.6374]], "relaxed_in": "r²SCAN", "starting_structure": "a calculated one from the Alexandria database"}, "values": {"sites": {"Tl": {"Vzz_1e21_V_per_m2": 19.3, "asymmetry": 0.0}, "Ca": {"Vzz_1e21_V_per_m2": 0.31, "asymmetry": 0.0, "isotope": "43Ca", "quadrupole_coupling_size_MHz": 0.309, "highest_NQR_line_MHz": 0.066}, "I": {"Vzz_1e21_V_per_m2": 1.79, "asymmetry": 0.0, "Vzz_axis": "along c", "isotope": "127I", "quadrupole_coupling_size_MHz": 29.7, "highest_NQR_line_MHz": 8.91}, "O": {"Vzz_1e21_V_per_m2": 13.6, "asymmetry": 0.68, "isotope": "17O", "quadrupole_coupling_size_MHz": 8.43, "highest_NQR_line_MHz": 2.35}}}, "ground_state": {"method": "r²SCAN", "program": "dft", "energy_above_hull_meV_per_atom": 8, "magnetic_order": "none"}, "notes_on_the_results": {"notes": ["By Löwdin's projections, I's p orbital along the axis of Vzz holds 0.82 electrons, and the two across it 0.83 each on average. These counts move charge from anions to cations, so they compare only between sites with like neighbours, and to about 0.03 electron. In our tests an imbalance of under 0.2 electron followed the gradient poorly."]}, "run_times": {"this_property": ["r²SCAN single point with electric field gradients (18 atoms, 196 k-points): 9 s on 4 vCPUs (AMD EPYC).", "r²SCAN single point (18 atoms, 196 k-points): 11 s on 4 vCPUs (AMD EPYC).", "Together these used 80 vCPU-seconds."]}}